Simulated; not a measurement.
{"formula": "C16H22CdN4O8", "space_group": "P-1", "property": "Seebeck coefficient against doping and temperature", "of": {"carriers": "holes"}, "method": {"name": "Boltzmann equation at a constant relaxation time, on HSE06's bands with spin–orbit coupling, as our own script fitted them to its levels and r²SCAN's", "program": "The DFT code and BoltzTraP2 26.3.1", "known_error": "In our only tests with gaps over 1 eV in r²SCAN, on three oxides and TiCoSb, whose gaps reach 2.2 eV, it fell short of all 14 measured coefficients, typically by a third."}, "notes": ["BoltzTraP2 interpolated the bands from 521 k-points that symmetry leaves distinct, and misses further points near the edges by about 2 meV.", "Each mass is that of one parabolic band with as many holes and the same conductivity or Seebeck coefficient.", "While one sign of carrier conducts, the coefficient depends on how the relaxation time changes with energy, and not on its length. The second set of values has scattering in proportion to the density of states, which in doped crystals missed measurements by more, nearly always falling short, and sometimes had the wrong sign.", "The highest power factor is sought among the dopings of 10¹⁷ to 10²¹ per cm³ that give the coefficient the carriers' own sign, and leave the Fermi level within 0.5 eV of the gap.", "Doping only moves the Fermi level in the static crystal's bands, which is crude at 10²¹ per cm³. Phonon drag and polarons are left out, and whether the crystal can be so doped or so heated isn't calculated.", "The remaining notes are on the crystal's structure and ground state.", "The gap in r²SCAN+rVV10 is typically 20 to 30% too narrow, by our tests."], "caution": "Some of these results are doubtful; see the notes after them.", "structure": {"cell": {"a": 7.261, "b": 8.329, "c": 8.699, "alpha": 94.36, "beta": 112.37, "gamma": 103.57}, "sites": [["N", "2i", 0.0283, 0.5676, 0.4642], ["N", "2i", 0.1414, 0.0174, 0.2908], ["H", "2i", 0.0303, 0.2281, 0.7478], ["H", "2i", 0.1108, 0.5426, 0.2618], ["H", "2i", 0.137, 0.7117, 0.7034], ["H", "2i", 0.1673, 0.7162, 0.0553], ["H", "2i", 0.1777, 0.4513, 0.1347], ["H", "2i", 0.321, 0.8309, 0.9928], ["H", "2i", 0.3247, 0.2623, 0.3501], ["H", "2i", 0.304, 0.5542, 0.9094], ["H", "2i", 0.392, -0.0019, 0.7659], ["H", "2i", 0.4435, 0.4724, 0.8097], ["H", "2i", 0.4992, 0.2601, 0.6589], ["Cd", "1a", 0, 0, 0], ["C", "2i", 0.0878, 0.8769, 0.3463], ["C", "2i", 0.1121, 0.7074, 0.5708], ["C", "2i", 0.1751, 0.8633, 0.5163], ["C", "2i", 0.2858, 0.1515, 0.4025], ["C", "2i", 0.3225, 0.0042, 0.6326], ["C", "2i", 0.3797, 0.15, 0.574], ["C", "2i", 0.3958, 0.2807, 0.0433], ["C", "2i", 0.4575, 0.545, 0.926], ["O", "2i", 0.177, 0.8012, 0.9845], ["O", "2i", 0.1887, 0.5617, 0.1922], ["O", "2i", 0.2184, 0.2732, 0.0431], ["O", "2i", 0.4488, 0.1528, 0.017]], "relaxed_in": "r²SCAN+rVV10", "starting_structure": "a measured one from the Crystallography Open Database"}, "values": {"seebeck_coefficient_microvolt_per_K": null}, "ground_state": {"method": "r²SCAN+rVV10", "program": "dft", "energy_above_hull_meV_per_atom": 173, "magnetic_order": "none"}, "notes_on_the_results": {"notes": ["The fit to HSE06's levels misses by more than our check allows. So the figures are only a guide, and aren't counted as this crystal's values.", "The bands are r²SCAN's, corrected by a fit to HSE06's own levels at 61 k-points. Near the edges the fit misses a point that is left out of it by about 45 meV, on average.", "The bands have a gap of 3.21 eV, against a gap of 2.24 eV in r²SCAN with spin–orbit coupling.", "Within 0.3 eV of their top, the valence bands have maxima at a point near k = (−0.45, 0.44, 0.23) (2 valleys). Here k is in the reciprocal axes of the conventional cell. Near the valence band's top the fit misses one of HSE06's own levels by 110 meV, so a valley there may be only the fit's, and the holes' masses and coefficients may be well off. Valleys with a barrier of under 15 meV between them count as one.", "The values without an axis are for grains of all orientations side by side. In so low a symmetry the axes are the conductivity's principal ones, which are found anew at each doping and temperature. It can conduct under 5% as well along the third as it does at best, so the coefficient there is of little use.", "The remaining notes are on the crystal's structure and ground state.", "Its volume ends 5% smaller than in the measured structure from which it began. The calculation leaves out thermal and zero-point expansion."]}, "run_times": {"this_property": ["r²SCAN single point, 2 runs (51 atoms): 9 s (24 k-points) and 23 s (96 k-points) on 16 vCPUs (AMD EPYC).", "r²SCAN single point with band energies, 2 runs (51 atoms, 24 k-points): 13 s (bands at 29 k-points) and 27 s (bands at 116 k-points) on 16 vCPUs (AMD EPYC).", "r²SCAN+SOC single point with band energies, 10 runs (51 atoms, 24 k-points): from 24 s (bands at 7 k-points) to 1.7 min (bands at 85 k-points) on 16 vCPUs (Intel Xeon), summing to 11 min.", "Gaussian-process model of a hybrid's correction to the bands, 5 runs: 1 to 4 s each on 4 vCPUs (AMD EPYC), summing to 12 s.", "HSE06+SOC single point with band energies, 8 runs (51 atoms, 12 k-points, light settings): from 1.8 min (bands at 6 k-points) to 2.7 min (bands at 9 k-points) on 32 vCPUs (Intel Xeon), summing to 16 min.", "BoltzTraP2, band interpolation and Boltzmann transport (51 atoms, 9 bands, 521 irreducible k-points): 4 s on 4 vCPUs (AMD EPYC).", "BoltzTraP2, band interpolation and search for valleys (51 atoms, 9 bands, 521 irreducible k-points): 3 s on 4 vCPUs (AMD EPYC).", "Together these used 12 vCPU-hours."]}}